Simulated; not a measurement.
{"formula": "Mn5Sb(PO4)6", "space_group": "P1", "property": "band gap and magnetic moments under pressure", "method": {"name": "r²SCAN+U (U = 1.7 eV on Mn), from cells of slightly less and more volume with the shape and atoms relaxed, at 0 K", "program": "dft", "known_error": "In our tests of r²SCAN on nine mostly stiff crystals without moments, the gap's dE/d ln V was on average 1.0 eV from the measured one and its dE/dP 7 meV per GPa, though a soft crystal's error per GPa can be many times that, and those tests say nothing of a magnet's slopes."}, "notes": ["The slopes leave out spin–orbit coupling, which can change them.", "The remaining notes are on the crystal's structure and ground state.", "In our tests on oxides of divalent Mn or Ni, the gap in r²SCAN with a U was mostly too narrow, by up to 1.8 eV.", "r²SCAN+U can choose the wrong magnetic order, or give one to a crystal that really has none.", "With a U, an order of the d orbitals can distort a crystal far more than it really does."], "caution": "Some of these results are doubtful; see the notes after them.", "structure": {"cell": {"a": 8.451, "b": 8.54, "c": 8.564, "alpha": 60.62, "beta": 88.5, "gamma": 60.38}, "sites": [["Mn", "1a", 0, 0, 0], ["Mn", "1a", 0.0505, 0.3195, 0.3314], ["Mn", "1a", 0.1347, 0.5838, 0.7086], ["Mn", "1a", 0.5657, 0.2953, 0.8498], ["Mn", "1a", 0.6308, 0.5768, 0.2082], ["Sb", "1a", 0.499, 0.003, 0.4962], ["P", "1a", 0.3155, 0.4987, 0.3992], ["P", "1a", 0.3162, 0.788, 0.8123], ["P", "1a", 0.3262, 0.0703, 0.1062], ["P", "1a", 0.8162, 0.7965, 0.8942], ["P", "1a", 0.8228, 0.0884, 0.3041], ["P", "1a", 0.8249, 0.496, 0.6069], ["O", "1a", 0.1341, 0.9192, 0.8461], ["O", "1a", 0.1394, 0.0999, 0.0526], ["O", "1a", 0.1398, 0.695, 0.2453], ["O", "1a", 0.3067, 0.9651, 0.6156], ["O", "1a", 0.3082, 0.1055, 0.2757], ["O", "1a", 0.3085, 0.304, 0.4228], ["O", "1a", 0.3209, 0.6205, 0.7836], ["O", "1a", 0.3247, 0.4662, 0.5932], ["O", "1a", 0.3544, 0.2397, 0.9555], ["O", "1a", 0.4965, 0.669, 0.9569], ["O", "1a", 0.4994, 0.8477, 0.1767], ["O", "1a", 0.5036, 0.4666, 0.3665], ["O", "1a", 0.6286, 0.1188, 0.334], ["O", "1a", 0.6377, 0.9217, 0.7302], ["O", "1a", 0.6406, 0.7243, 0.534], ["O", "1a", 0.7849, 0.3381, 0.757], ["O", "1a", 0.8002, 0.9741, 0.9116], ["O", "1a", 0.8099, 0.1125, 0.1131], ["O", "1a", 0.8157, 0.6267, 0.0797], ["O", "1a", 0.8242, 0.2788, 0.2822], ["O", "1a", 0.8524, 0.4676, 0.4438], ["O", "1a", 0.9894, 0.8831, 0.461], ["O", "1a", 0.9967, 0.4779, 0.6831], ["O", "1a", 0.9986, 0.6741, 0.8584]], "relaxed_in": "r²SCAN+U (U = 1.7 eV on Mn)", "starting_structure": "a calculated one from the Materials Project"}, "values": {"gap_slope_with_pressure_meV_per_GPa": null, "gap_slope_with_log_volume_eV": null, "least_direct_gap_slope_with_log_volume_eV": null, "log_moment_slope_with_log_volume": null, "hydrostatic_bulk_modulus_GPa": null}, "ground_state": {"method": "r²SCAN+U", "program": "dft", "energy_above_hull_meV_per_atom": 39, "band_gap_eV": 1.17, "band_gap_with_spin_orbit_eV": 1.17, "magnetic_order": "ferrimagnetic"}, "notes_on_the_results": {"notes": ["Under pressure the structure rearranges, with atoms moving by up to 0.21 Å, so the numbers that follow may be far off, and don't count as results. With 2% less and more volume (steps of 0.02 in ln V), and the shape and atoms relaxed, in the same magnetic order, the pressure changes by +2.15 and −2.39 GPa, which is a bulk modulus of 113 GPa. Each 1% of volume changes a by 0.21%, b by 0.30% and c by 0.28%, and the angles too. The r²SCAN+U gap changes by +47 meV when squeezed and by −20 meV when stretched. Those make no single slope. The squeezed side alone gives a dE/d ln V of −2.37 eV and the stretched side −1.02, and neither counts as a result. The least direct gap changes by +38 meV when squeezed and by −4 meV when stretched. Those make no single slope. The squeezed side alone gives a dE/d ln V of −1.90 eV and the stretched side −0.22, and neither counts as a result. The integral of the spin density's size, which is 0.62 μB per atom, changes by −0.20% when squeezed and by +0.30% when stretched, so d ln m/d ln V is 0.12. The net moment doesn't change.", "The remaining notes are on the crystal's structure and ground state.", "The crystal's relaxation began in space group R3 with 36 atoms in the primitive cell, and didn't keep that symmetry."]}, "run_times": {"this_property": ["r²SCAN+U relaxation in a fixed cell, 11 runs (36 atoms, 5×5×5 k-mesh, spin-polarised): from 5.2 min (5 steps) to 23 min (17 steps) on 16 vCPUs, summing to 1.9 h.", "r²SCAN+U single point with band energies, 3 runs (36 atoms, 5×5×5 k-mesh, spin-polarised): from 1.9 min to 2.6 min (both of those: bands at 52 k-points) on 16 vCPUs, summing to 6.6 min.", "Together these used 32 vCPU-hours."]}}